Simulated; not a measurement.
{"formula": "Ti3Ga2Al", "space_group": "Cmmm", "property": "surface energy and work function", "of": {"face": "(0 1 0)", "termination": "TiGa, with TiAl at 1.97 Å beneath it as cut"}, "method": {"name": "r²SCAN on a slab", "program": "dft", "known_error": "In our r²SCAN tests, work functions were 0.2 eV too low on average and up to 0.7 (37 faces of 16 crystals), and five elements' mean surface energies within 21% of measurement; compounds' are untested."}, "notes": ["The surface stress is rough: in our test on one face of a metal, it went from 0.8 to 1.9 N/m with the mesh and the thickness.", "The cut breaks 25.3 Ti–Ga (2.82 Å), 12.7 Ga–Ga (2.84 Å) and 12.7 Ti–Ti (2.78 Å) bonds per nm², for the two new faces together.", "The slab is bare and stoichiometric. A learned potential (PET-OMat) chose its cut and starting positions, from which r²SCAN relaxed it. A reconstruction may have been missed, and no other thickness was tried."], "values": {"surface_energy_J_per_m2": 1.55, "work_function_eV": 4.0, "tensile_surface_stress_averaged_over_directions_N_per_m": 3.1, "outer_atoms_move_out_from_slab_middle_A": {"Ga": 0.01, "Ti": 0.0}}, "structure": {"cell": {"a": 3.952, "b": 11.873, "c": 3.996}, "sites": [["Ti", "2a", 0, 0, 0], ["Ti", "4i", 0, 0.3324, 0], ["Ga", "4j", 0, 0.1644, 0.5], ["Al", "2c", 0.5, 0, 0.5]], "relaxed_in": "r²SCAN", "starting_structure": "a guess, made by putting other elements into another crystal's structure, and relaxing or resizing it with learned potentials", "slab": {"atoms": 18, "thickness_A": 17.8, "surface_cell": {"a": 3.95, "b": 4.0, "gamma": 90.0}}}, "ground_state": {"method": "r²SCAN", "program": "dft", "energy_above_hull_meV_per_atom": 6, "magnetic_order": "none"}, "run_times": {"this_property": ["The learned potential PET-OMat, first guess at the structure, which DFT may not use (6 atoms): 7 s on 4 vCPUs (Intel Xeon).", "The learned potential PET-OMat, screening and relaxations of candidate slabs, 3 runs (at most 112 atoms): from 35 s (1 face) to 3.4 min (13 faces) on 16 vCPUs, summing to 4.6 min.", "r²SCAN relaxation in a fixed cell, 4 runs (cell with vacuum): from 22 s (18 atoms, 100 k-points, 4 steps) to 80 s (24 atoms, 60 k-points, 4 steps) on 16 vCPUs (Intel Xeon), summing to 3.9 min.", "r²SCAN single point, 8 runs: from 9 s (6 atoms, 2,268 k-points) to 96 s (24 atoms, 196 k-points, cell with vacuum) on 16 vCPUs (Intel Xeon), summing to 5.1 min.", "Together these used 3.6 vCPU-hours.", "These runs were for 4 cuts of its faces together."]}}